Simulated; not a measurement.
{"formula": "K4SnO4", "space_group": "P-1", "property": "point defect", "of": {"defect": "Al on Sn's site"}, "method": {"name": "HSE06 supercell at one k-point, with the atoms held where r²SCAN left them after a search in PBEsol, and corrected for its size", "program": "VASP 6.6.1, with our DFT code for the band gap and the permittivities, and pydefect 0.10.1 for the correction", "known_error": "Only two deep acceptors' levels were checked, which were 0.06 and 0.13 eV deeper than measured; it binds localised holes less deeply than our study in r²SCAN, by up to 2 eV in the widest gaps."}, "notes": ["Charges from +1 to −1 were calculated, in a supercell of 54 atoms whose images lie 10.7 Å apart. There, at one mean-value k-point, away from Γ, VASP relaxed eleven defect structures with PBEsol, and then, with r²SCAN, the best at each charge that the defect held. A relaxation stops, often at its first step in the second functional, once it is predicted to gain under 4 meV more in the first or 8 meV in the second, and that gain is counted. One that runs out of steps may have up to 50 meV left. The size correction (after Kumagai and Oba) uses a static permittivity of 6.7 to 8.1 by axis.", "VASP then ran HSE06 on three of the defect's structures and on the perfect cell, with the atoms held. Those are the states that were stable in r²SCAN or might become so, and the hybrid hasn't tested any other charge. The valence-band top is the perfect cell's highest level, moved by r²SCAN's step from its k-point to the true top, and the gap of 4.0 eV is HSE06's by our DFT code. These values leave out spin–orbit coupling, which hardly changes the ground state's gap.", "Each charge's spin was chosen at a k-point that splits degenerate levels, and in PBEsol unless another came close there, so a higher one may be the true one. Only the nearest neighbours are listed, so longer bonds may be left out.", "The remaining notes are on the crystal's structure and ground state.", "The gap in r²SCAN is typically 20 to 30% too narrow, by our tests."], "caution": "Some of these results are doubtful; see the notes after them.", "structure": {"cell": {"a": 6.502, "b": 6.516, "c": 9.736, "alpha": 71.77, "beta": 79.76, "gamma": 67.15}, "sites": [["K", "2i", 0.2224, 0.4604, 0.1157], ["K", "2i", 0.2417, 0.2622, 0.5258], ["K", "2i", 0.2573, 0.9129, 0.3314], ["K", "2i", 0.2746, 0.0112, 0.9409], ["Sn", "2i", 0.2785, 0.6549, 0.7467], ["O", "2i", 0.0327, 0.7964, 0.8787], ["O", "2i", 0.1324, 0.66, 0.585], ["O", "2i", 0.4641, 0.3419, 0.8544], ["O", "2i", 0.4679, 0.8468, 0.6921]], "relaxed_in": "r²SCAN", "starting_structure": "a measured one from the Crystallography Open Database"}, "values": {"host_band_gap_eV": 4.01, "stable_charges": null, "transition_levels": [{"charges": "+1/0", "above_valence_band_eV": null, "below_conduction_band_eV": null}, {"charges": "0/-1", "above_valence_band_eV": 2.02, "below_conduction_band_eV": 1.99}]}, "ground_state": {"method": "r²SCAN", "program": "our DFT code", "energy_above_hull_meV_per_atom": 0, "magnetic_order": "none"}, "notes_on_the_results": {"notes": ["The study in r²SCAN has these doubts. At a charge of +1 the second hole comes out 2.30 eV less deep than the first, but from plain r²SCAN, which tends to spread such carriers. So that charge may well lie lower, and its energy and levels aren't settled. By this method a hole also traps itself in the perfect crystal, by 0.78 eV, so no more than the rest of its depth binds it to the defect. The hybrid ran only on its structures, so a level beside a charge of +1 isn't settled here either.", "As the Fermi level rises through the gap, the defect's charge seems to go from +1 to 0, then −1. (+1/0) isn't settled, and came out 0.79 eV above the valence-band top and 3.22 eV below the conduction-band bottom. (0/−1) lies 2.02 eV above the valence-band top and 1.99 eV below the conduction-band bottom.", "Counting from the valence-band top, the study from r²SCAN's energies, in the same gap, has (+1/0) unsettled at 0.35 eV; (0/−1) at 2.65 eV. That study's energy at a charge of 0 isn't plain r²SCAN's, whose self-interaction tends to spread a carrier. The trapped hole's energy is taken from its orbital, as calculated in the same structure without that carrier. Not all of that study's levels are settled.", "At a charge of −1, it has 4 O at 1.82 Å, where Sn had 4 O at 1.98 Å. At a charge of 0, with one unpaired electron and 93% of the atoms' spin on two O, it has 4 O at 1.76 to 1.81 Å, where Sn had 4 O at 1.98 Å. At a charge of +1, with two unpaired electrons and 95% of the atoms' spin on four O, it has 4 O at 1.77 Å, where Sn had 4 O at 1.98 Å.", "With self-interaction taken out, the study in r²SCAN traps a hole 2.65 eV from the valence-band top, at a charge of 0. Methods can differ by half an eV or more on such a carrier, even on one structure.", "HSE06 often makes so wide a gap too narrow, by a few tenths of an eV or, in the widest, by over 2 eV, so levels may lie further from one edge or both than is given, and one just inside the true gap may be missed."]}, "run_times": {"this_property": ["Our DFT code, r²SCAN single point (18 atoms, 32 k-points): 11 s on 4 vCPUs (AMD EPYC 9R14).", "Our DFT code, HSE06 single point with band energies (18 atoms, 32 k-points, bands at 1 k-point): 6.8 min on 16 vCPUs (AMD EPYC).", "Our DFT code, r²SCAN single point with band energies (18 atoms, 60 k-points, bands at 4 k-points): 9 s on 16 vCPUs (AMD EPYC).", "Our DFT code, r²SCAN DFPT Γ-point phonons, permittivity and Born charges with their ground state (18 atoms, 32 k-points, further k-points of its own for the field's response): 52 s on 16 vCPUs (AMD EPYC).", "pydefect, finite-size charge corrections, 18 runs: 2 to 3 s each on 4 vCPUs, summing to 43 s.", "Its runs, timed or not, include those on the perfect crystal, and the semilocal search for the defect's structures."]}}